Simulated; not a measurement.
{"formula": "Sc7GeS5", "space_group": "Cmcm", "property": "surface energy and work function", "of": {"face": "(0 0 1)", "terminations": ["S, with Sc at 0.77 Å, S at 1.57 Å and Sc at 2.36 Å beneath it as cut", "Sc, with S at 0.60 Å beneath it as cut"]}, "method": {"name": "r²SCAN on a slab", "program": "dft", "known_error": "In our r²SCAN tests, work functions were 0.2 eV too low on average and up to 0.7 (37 faces of 16 crystals), and five elements' mean surface energies within 21% of measurement; compounds' are untested."}, "notes": ["The surface stress is rough: in our test on one face of a metal, it went from 0.8 to 1.9 N/m with the mesh and the thickness.", "The cut breaks 22.4 Sc–S (2.53 to 2.72 Å) and 13.4 Sc–Sc (3.61 to 3.63 Å) bonds per nm², for the two new faces together.", "The slab's two sides differ, so its energy and stress are their means, and any pair of numbers is in the order of the terminations.", "The slab is bare and stoichiometric. A learned potential (PET-OMat) chose its cut and starting positions, from which r²SCAN relaxed it, with its middle held. A reconstruction may have been missed, and no other thickness was tried."], "structure": {"cell": {"a": 3.707, "b": 12.062, "c": 21.574}, "sites": [["Sc", "4c", 0, 0.4677, 0.25], ["Sc", "8f", 0, 0.094, 0.6148], ["Sc", "8f", 0, 0.1837, 0.1783], ["Sc", "8f", 0, 0.3606, 0.537], ["Ge", "4c", 0, 0.8047, 0.25], ["S", "4a", 0, 0, 0], ["S", "8f", 0, 0.2749, 0.0726], ["S", "8f", 0, 0.4526, 0.6429]], "relaxed_in": "r²SCAN", "starting_structure": "a calculated one from the Alexandria database", "slab": {"atoms": 26, "thickness_A": 21.6, "surface_cell": {"a": 3.71, "b": 6.31, "gamma": 72.9}}}, "values": {"mean_surface_energy_J_per_m2": 1.06, "work_function_eV": [4.2, 3.26], "mean_tensile_surface_stress_averaged_over_directions_N_per_m": 0.8, "outer_atoms_move_out_from_slab_middle_A": [{"S": -0.04}, {"Sc": -0.47}]}, "ground_state": {"method": "r²SCAN", "program": "dft", "energy_above_hull_meV_per_atom": 15, "magnetic_order": "none"}, "notes_on_the_results": {"notes": ["Another cut of this face gives 1.04 J/m², as the mean of its two sides.", "Another cut of this face gives 1.09 J/m²."]}, "run_times": {"this_property": ["The learned potential PET-OMat, first guess at the structure, which DFT may not use (26 atoms): 12 s on 4 vCPUs (Intel Xeon).", "The learned potential PET-OMat, screening and relaxations of candidate slabs, 4 runs: from 8 s (at most 112 atoms) to 5.0 min (at most 112 atoms, 13 faces) on 16 vCPUs (AMD EPYC), summing to 7.7 min.", "r²SCAN relaxation in a fixed cell, 5 runs (cell with vacuum): from 83 s (52 atoms, 30 k-points, 6 steps) to 3.2 min (104 atoms, 10 k-points, 5 steps) on 16 vCPUs, summing to 12 min.", "r²SCAN single point, 8 runs: from 94 s (26 atoms, 540 k-points) to 4.3 min (26 atoms, 525 k-points) on 16 vCPUs, summing to 20 min.", "r²SCAN single point (26 atoms, 504 k-points): 8.1 min on 4 vCPUs (Intel Xeon Platinum 8259CL).", "Together these used 11 vCPU-hours.", "These runs were for 5 cuts of its faces together."]}}